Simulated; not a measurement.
{"formula": "Mn2ScTaO6", "space_group": "P2_1/c", "property": "altermagnetism and spin splitting", "method": {"name": "r²SCAN+U (U = 1.7 eV on Mn)", "program": "dft", "known_error": "Its classing of a given order agreed with a second analysis for all 137 antiferromagnets in our tests, and r²SCAN overstated the largest splitting by 40% in the one metal that we set against photoemission (Yang et al., arXiv:2405.12575)."}, "notes": ["These values belong to the calculated collinear order, which may well not be the real one, and another order would have others.", "The remaining notes are on the crystal's structure and ground state.", "In our tests on oxides of divalent Mn or Ni, the gap in r²SCAN with a U was mostly too narrow, by up to 1.8 eV.", "r²SCAN+U can choose the wrong magnetic order, or give one to a crystal that really has none."], "values": {"is_altermagnet": true, "largest_spin_moment_within_a_sphere_μB": 4.19, "wave_type": "d", "mean_splitting_in_the_top_1_eV_of_filled_states_eV": 0.032, "mean_splitting_in_the_bottom_1_eV_of_empty_states_eV": 0.038, "largest_splitting_in_those_filled_states_eV": 0.188, "is_clearly_below_other_sorts_of_order": false, "best_other_order_less_best_altermagnet_meV_per_magnetic_atom": 0.3}, "structure": {"cell": {"a": 5.305, "b": 5.488, "c": 9.391, "beta": 124.33}, "sites": [["Mn", "4e", 0.2554, 0.0458, 0.7479], ["Sc", "2a", 0, 0, 0], ["Ta", "2d", 0.5, 0, 0.5], ["O", "4e", 0.1371, 0.0607, 0.2582], ["O", "4e", 0.2489, 0.6792, 0.0603], ["O", "4e", 0.3965, 0.1937, 0.069]], "relaxed_in": "r²SCAN+U (U = 1.7 eV on Mn)", "starting_structure": "a calculated one from the Alexandria database"}, "ground_state": {"method": "r²SCAN+U", "program": "dft", "energy_above_hull_meV_per_atom": 25, "magnetic_order": "antiferromagnetic"}, "notes_on_the_results": {"notes": ["In the calculated order, spins are opposed in all of the Mn–Mn pairs at 3.76 Å and in 2/3 at 3.87 Å. The real crystal's pattern can be another.", "It is an altermagnet, of d-wave type. No translation or inversion takes one spin's atoms to the other's, but a twofold screw rotation does. So the two spins' bands are split, with a sign that changes across two surfaces through Γ. Of the orders that were searched, the best that isn't an altermagnet lies 0.8 meV per Mn higher. That compares the best order of each sort on the structure and k-points of the search's rougher runs, and so leaves out what each gains by relaxing. An order that alternates from cell to cell is no altermagnet. For each of the 7 distinct ways to double the cell, the one that is most like this order was also run, with no atom moved from this order's own relaxed structure. The lowest of those, which alternates across the (010) planes, lies within 0.5 meV per Mn of it, which is too close to rank. The energy that is given for the best other order counts the lowest of the doubled cells too.", "The splittings leave out spin–orbit coupling, and are between each band and the same band of the other spin at its k-point. A mean splitting is over a mesh of 1,009 k-points that is skewed to keep off the planes where symmetry allows no splitting. The largest splitting found in the top 1 eV of the filled states is 0.19 eV, between −0.31 and −0.12 eV from the valence top, at a point near k = (0.36, 0.23, −0.77). Bands are paired in order of energy, which understates a splitting where they cross. Here k is in the reciprocal axes of the conventional cell.", "The remaining notes are on the crystal's structure and ground state.", "Another structure of this formula, one from our own calculations in space group R3, lies 23 meV per atom below the crystal."]}, "run_times": {"this_property": ["r²SCAN+U single point with band energies, 2 runs (20 atoms, 200 k-points, bands at 252 k-points, spin-polarised): 42 to 47 s each on 16 vCPUs (AMD EPYC).", "r²SCAN+U single point, 8 runs (spin-polarised): from 19 s (20 atoms, 96 k-points) to 47 s (40 atoms, 48 k-points) on 16 vCPUs (AMD EPYC), summing to 4.3 min.", "Together these used 93 vCPU-minutes."]}}